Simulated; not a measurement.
{"material": "W₂B on CdTe(001)", "family": "metallic compounds on III–V and II–VI semiconductors", "design": {"semiconductor": "CdTe", "face": "(001)", "contact": "W2B"}, "name": "W₂B on CdTe(001)", "semiconductor": "CdTe", "semiconductor_face": "(001)", "contact": "W2B", "contact_structure": "relaxed from COD 1511333", "contact_space_group": "I4/mcm", "spin": "none, so any magnetic order is left out", "terminating_element": null, "segregated_element": null, "method": "Periodic cells of alternating semiconductor and contact, each with two interfaces and its own orientation of the contact, which takes the strain. The learned potential PET-MAD chose each cell's endings and arrangement. Our DFT code then relaxed all but the semiconductor's middle in r²SCAN (PAW, 480 eV). A barrier joins r²SCAN's Fermi level to the bulk's HSE06 band edges through the electrostatic potential in that middle, with spin–orbit coupling in the valence edge. It and the interface energy are means of the cell's two interfaces. The interface energy is against the bulk semiconductor and the strained contact, whose strain energy is the learned potential's, at the chemical potentials given, which are in the middle of any range that is left free, and against the pure element for any added atoms. That with no reservoir has each cell at the potentials that favour it least, of those that the two crystals allow. A relaxation has settled once its forces are under 0.12 eV/Å and the next step promises under 0.03 eV, or once they are under 0.35 eV/Å and two steps have gained under 0.03 eV.", "check_against_measurements": {"summary": "This method failed its comparison with measurements on such contacts. Against 47 published barriers of cleanly laid contacts on III–V crystals, nearly all pure metals and two on an antimony-covered face, it was 0.30 eV off (root mean square), and 0.19 eV too low on average. The difference between two contacts on one crystal was 0.22 eV off, which is worse than the 0.17 eV of predicting none, though the difference between two semiconductors under one metal did beat that. These compounds, the ordered alloys and interface energies are unchecked. So these values are this method's, and aren't known to be a real contact's.", "properties": {}}, "notes": ["with one cell, the barrier is that of the arrangement found, and another search could give a different one", "every interface is clean and at 0 K; the search lets the outer 3 to 4 Å of each crystal mix, which for a reactive metal can take up most or all of the contact, as that may be only 11 Å thick", "the search is short and can miss the lowest arrangement, and the barriers have no image lowering or band bending", "the k-mesh is shifted to leave out the zone's centre, so states at a band's very edge aren't sampled; a negative barrier means that the Fermi level lies in the band, and its size is rough", "VASP supplied the band edges' small steps from the k-mesh to the true extrema, and the spin–orbit shift", "the comparison with measurements above has no II–VI crystal; in a separate one, electron barriers on ZnS, ZnTe and CdTe were nearly 0.4 eV too low"], "caution": "Some of these results are doubtful; see the notes after them.", "electron_barrier_eV": 0.25, "hole_barrier_eV": 0.99, "hse06_band_gap_eV": 1.24, "interface_energy_J_per_m2": 1.69, "interface_energy_with_no_reservoir_J_per_m2": 2.22, "values_are": "means over the cells", "cells_without_a_result": 0, "barrier_standard_error_eV": 0.14, "barrier_standard_error_is": "from the 0.14 eV by which such a contact's cells usually scatter", "chemical_potentials_against_the_elements_eV": {"Cd": -0.57, "Te": -0.57, "W": -0.2, "B": -0.4}, "cells": [{"contact_face": "(001)", "contact_strains_percent": [-6.7, -6.7], "area_angstrom2": 107.6, "formula": "B40Cd34Te42W93", "electron_barrier_eV": 0.25, "hole_barrier_eV": 0.99, "interface_energy_J_per_m2": 1.69, "rough_electron_barriers_at_the_semiconductors_upper_and_lower_faces_from_the_field_in_its_middle_eV": [0.38, 0.12], "k_mesh": [4, 4, 1], "largest_force_eV_per_angstrom": 0.117, "relaxation_settled": true, "thickest_mixed_layer_angstrom": 0.0, "contact_atoms": 133, "contact_atoms_over_3.6_angstrom_from_the_semiconductors": 91, "structure_from_the_learned_potential": {"lattice_angstrom": [[4.639, 9.278, 0.0], [-9.278, 4.639, 0.0], [-0.043, 4.443, 39.471]], "species": ["W", "W", "W", "W", "W", "W", "W", "W", "W", "W", "W", "W", "W", "W", "W", "W", "B", "B", "B", "B", "B", "B", "B", "B", "W", "W", "W", "W", "W", "W", "W", "W", "W", "W", "W", "W", "W", "W", "W", "W", "Te", "Te", "Te", "Te", "Te", "Te", "Cd", "Cd", "Cd", "Cd", "Te", "Te", "Te", "Te", "Te", "Cd", "Cd", "Cd", "Cd", "Cd", "Te", "Te", "Te", "Te", "Te", "Cd", "Cd", "Cd", "Cd", "Cd", "Te", "Te", "Te", "Te", "Te", "Cd", "Cd", "Cd", "Cd", "Cd", "Te", "Te", "Te", "Te", "Te", "Cd", "Cd", "Cd", "Cd", "Cd", "Te", "Te", "Te", "Te", "Te", "Cd", "Cd", "Cd", "Cd", "Cd", "Te", "Te", "Te", "Te", "Te", "Cd", "Cd", "Cd", "Cd", "Cd", "Te", "Te", "Te", "Te", "Te", "Te", "W", "W", "W", "W", "W", "W", "W", "W", "W", "W", "W", "W", "W", "B", "B", "B", "B", "B", "B", "B", "B", "W", "W", "W", "W", "W", "W", "W", "W", "W", "W", "W", "W", "W", "W", "W", "W", "B", "B", "B", "B", "B", "B", "B", "B", "W", "W", "W", "W", "W", "W", "W", "W", "W", "W", "W", "W", "W", "W", "W", "W", "B", "B", "B", "B", "B", "B", "B", "B", "W", "W", "W", "W", "W", "W", "W", "W", "W", "W", "W", "W", "W", "W", "W", "W", "B", "B", "B", "B", "B", "B", "B", "B"], "cartesian_positions_angstrom": [[-1.897, 3.493, -16.061], [-2.648, 5.907, -16.063], [-4.639, 7.806, -16.058], [-4.551, 3.914, -16.058], [0.002, 5.484, -16.054], [-7.286, 8.228, -16.056], [0.092, 1.592, -16.055], [-6.539, 5.81, -16.056], [-2.226, 8.575, -16.022], [2.315, 10.102, -16.02], [2.414, 6.257, -16.017], [-0.35, 10.544, -16.019], [0.443, 8.135, -16.016], [-4.198, 10.455, -16.017], [-4.988, 12.865, -16.015], [-2.326, 12.422, -16.018], [0.049, 3.54, -14.857], [-4.597, 5.861, -14.862], [-3.43, 2.386, -14.747], [-5.764, 9.34, -14.741], [-1.122, 7.012, -14.744], [-2.276, 10.498, -14.744], [2.363, 8.178, -14.74], [-8.06, 4.699, -14.729], [-1.486, 2.467, -13.565], [-3.064, 6.927, -13.566], [-3.518, 4.322, -13.56], [-1.026, 5.078, -13.549], [-5.672, 7.408, -13.557], [1.581, 4.61, -13.538], [-8.163, 6.641, -13.551], [-6.108, 4.798, -13.539], [-1.194, 8.921, -13.497], [1.277, 9.763, -13.492], [3.944, 9.265, -13.489], [0.778, 7.093, -13.486], [-3.858, 9.413, -13.49], [-0.693, 11.588, -13.49], [-5.834, 11.243, -13.483], [-3.357, 12.068, -13.481], [-1.232, 6.935, -11.484], [-3.336, 2.474, -11.484], [-7.983, 4.755, -11.485], [-5.838, 9.268, -11.454], [2.35, 8.196, -11.431], [-2.271, 10.475, -11.433], [0.051, 3.439, -11.125], [-4.62, 6.022, -11.086], [-4.549, 13.953, -8.68], [-0.109, 9.296, -8.323], [-0.018, 2.708, -8.297], [-4.593, 6.97, -8.427], [-4.65, 11.337, -8.204], [-4.751, 2.655, -8.132], [0.056, 6.667, -8.094], [2.382, 6.942, -6.503], [-2.42, 2.362, -6.533], [-2.409, 6.91, -6.62], [-2.416, 11.598, -6.49], [-6.781, 6.975, -6.646], [2.32, 9.278, -4.92], [-2.32, 4.639, -4.92], [-2.32, 9.278, -4.92], [-6.959, 4.639, -4.92], [-6.959, 9.278, -4.92], [-4.639, 9.278, -3.28], [0.0, 0.0, -3.28], [0.0, 4.639, -3.28], [0.0, 9.278, -3.28], [-4.639, 4.639, -3.28], [-4.639, 11.598, -1.64], [0.0, 2.32, -1.64], [0.0, 6.959, -1.64], [0.0, 11.598, -1.64], [-4.639, 6.959, -1.64], [-2.32, 6.959, 0.0], [-2.32, 11.598, 0.0], [-6.959, 6.959, 0.0], [2.32, 6.959, 0.0], [-2.32, 2.32, 0.0], [-2.32, 9.278, 1.64], [-6.959, 4.639, 1.64], [-6.959, 9.278, 1.64], [2.32, 9.278, 1.64], [-2.32, 4.639, 1.64], [0.0, 4.639, 3.28], [0.0, 9.278, 3.28], [-4.639, 4.639, 3.28], [-4.639, 9.278, 3.28], [0.0, 0.0, 3.28], [0.0, 6.959, 4.92], [0.0, 11.598, 4.92], [-4.639, 6.959, 4.92], [-4.639, 11.598, 4.92], [0.0, 2.32, 4.92], [-6.952, 6.96, 6.635], [2.345, 6.751, 6.517], [-2.269, 2.685, 6.528], [-2.315, 6.774, 6.57], [-2.34, 11.808, 6.498], [2.448, 9.34, 7.806], [-2.712, 9.251, 8.079], [-6.706, 4.639, 8.273], [1.952, 4.635, 8.281], [-2.658, 4.696, 8.423], [-0.085, 9.346, 8.725], [-4.552, 13.661, 9.368], [-1.132, 4.73, 10.734], [-6.256, 9.166, 10.816], [-3.223, 8.641, 10.788], [0.84, 2.251, 11.052], [-1.133, 11.53, 11.258], [0.132, 7.959, 11.34], [-4.939, 5.768, 11.854], [-4.755, 12.246, 11.894], [-2.284, 1.45, 11.926], [0.116, 6.035, 13.281], [-2.765, 10.442, 13.3], [-0.561, 3.357, 13.311], [-7.015, 7.429, 13.321], [0.034, 9.99, 13.338], [-4.55, 8.222, 13.336], [2.149, 8.235, 13.4], [-6.954, 3.784, 13.376], [-1.862, 7.996, 13.371], [-4.298, 3.41, 13.4], [0.15, 0.791, 13.439], [2.814, 5.676, 13.404], [-2.473, 5.322, 13.417], [1.181, 4.429, 14.361], [0.101, 7.993, 14.436], [-1.183, 11.474, 14.539], [-4.611, 10.212, 14.522], [-7.074, 5.644, 14.532], [-2.383, 3.396, 14.541], [-3.428, 6.855, 14.64], [3.476, 9.134, 14.909], [-0.74, 4.474, 15.788], [1.186, 2.585, 15.79], [1.134, 6.403, 15.793], [-1.095, 9.527, 15.809], [-6.197, 9.142, 15.796], [-5.408, 6.742, 15.782], [-5.866, 4.136, 15.813], [-3.105, 11.388, 15.822], [-3.86, 2.264, 15.824], [-1.503, 6.886, 15.819], [-1.25, 1.86, 15.801], [3.559, 7.142, 15.815], [-3.514, 8.742, 15.841], [1.506, 9.096, 15.863], [-3.43, 4.922, 15.858], [-8.475, 4.536, 15.889], [0.01, 7.97, 17.153], [-4.635, 10.272, 17.158], [-2.318, 3.372, 17.173], [-6.961, 5.681, 17.165], [3.475, 9.142, 16.94], [-1.158, 11.465, 17.064], [1.166, 4.499, 17.074], [-3.463, 6.833, 17.068], [-4.684, 12.251, 18.352], [-0.036, 9.926, 18.366], [-6.999, 7.599, 18.354], [-2.348, 5.293, 18.371], [-5.016, 5.702, 18.36], [-0.375, 3.386, 18.356], [-2.693, 10.341, 18.364], [1.966, 8.028, 18.355], [0.357, 0.979, 18.356], [-4.262, 3.307, 18.366], [2.707, 5.62, 18.352], [-1.927, 7.948, 18.366], [-4.597, 8.352, 18.359], [0.052, 6.041, 18.363], [-6.918, 3.718, 18.368], [-2.271, 1.391, 18.352], [3.482, 9.142, 19.701], [-1.156, 11.462, 19.673], [1.166, 4.501, 19.668], [-3.475, 6.822, 19.673], [-6.964, 5.661, 19.565], [-2.318, 3.339, 19.564], [-4.635, 10.305, 19.571], [0.015, 7.983, 19.576], [-5.837, 4.127, 20.891], [-1.199, 1.81, 20.894], [-3.516, 8.762, 20.883], [1.125, 6.441, 20.886], [-1.532, 6.863, 20.89], [-6.172, 9.181, 20.886], [-3.854, 2.227, 20.89], [-8.492, 4.547, 20.891], [-5.417, 6.781, 20.889], [-0.777, 4.462, 20.889], [-3.098, 11.425, 20.888], [1.541, 9.105, 20.892], [-1.116, 9.522, 20.89], [3.524, 7.199, 20.892], [-3.435, 4.881, 20.892], [1.203, 2.561, 20.888], [-6.956, 5.665, 22.189], [-2.316, 3.345, 22.19], [-4.635, 10.301, 22.201], [0.005, 7.981, 22.201], [-3.48, 6.811, 22.111], [1.16, 4.49, 22.109], [-1.153, 11.476, 22.113], [3.485, 9.157, 22.108]]}, "structure_relaxed_in_r2scan": {"lattice_angstrom": [[4.639, 9.278, 0.0], [-9.278, 4.639, 0.0], [-0.051, 4.405, 39.604]], "species": ["W", "W", "W", "W", "W", "W", "W", "W", "W", "W", "W", "W", "W", "W", "W", "W", "B", "B", "B", "B", "B", "B", "B", "B", "W", "W", "W", "W", "W", "W", "W", "W", "W", "W", "W", "W", "W", "W", "W", "W", "Te", "Te", "Te", "Te", "Te", "Te", "Cd", "Cd", "Cd", "Cd", "Te", "Te", "Te", "Te", "Te", "Cd", "Cd", "Cd", "Cd", "Cd", "Te", "Te", "Te", "Te", "Te", "Cd", "Cd", "Cd", "Cd", "Cd", "Te", "Te", "Te", "Te", "Te", "Cd", "Cd", "Cd", "Cd", "Cd", "Te", "Te", "Te", "Te", "Te", "Cd", "Cd", "Cd", "Cd", "Cd", "Te", "Te", "Te", "Te", "Te", "Cd", "Cd", "Cd", "Cd", "Cd", "Te", "Te", "Te", "Te", "Te", "Cd", "Cd", "Cd", "Cd", "Cd", "Te", "Te", "Te", "Te", "Te", "Te", "W", "W", "W", "W", "W", "W", "W", "W", "W", "W", "W", "W", "W", "B", "B", "B", "B", "B", "B", "B", "B", "W", "W", "W", "W", "W", "W", "W", "W", "W", "W", "W", "W", "W", "W", "W", "W", "B", "B", "B", "B", "B", "B", "B", "B", "W", "W", "W", "W", "W", "W", "W", "W", "W", "W", "W", "W", "W", "W", "W", "W", "B", "B", "B", "B", "B", "B", "B", "B", "W", "W", "W", "W", "W", "W", "W", "W", "W", "W", "W", "W", "W", "W", "W", "W", "B", "B", "B", "B", "B", "B", "B", "B"], "cartesian_positions_angstrom": [[-1.882, 3.513, -16.071], [-2.677, 5.931, -16.067], [-4.649, 7.81, -16.065], [-4.552, 3.96, -16.061], [-0.007, 5.485, -16.061], [-7.315, 8.254, -16.066], [0.09, 1.638, -16.06], [-6.525, 5.832, -16.063], [-2.226, 8.6, -16.013], [2.304, 10.123, -16.01], [2.416, 6.282, -16.009], [-0.364, 10.576, -16.012], [0.443, 8.149, -16.011], [-4.199, 10.47, -16.008], [-5.0, 12.895, -16.009], [-2.337, 12.446, -16.003], [0.04, 3.563, -14.809], [-4.602, 5.888, -14.814], [-3.455, 2.409, -14.742], [-5.75, 9.364, -14.737], [-1.108, 7.037, -14.74], [-2.283, 10.52, -14.716], [2.36, 8.2, -14.713], [-8.082, 4.723, -14.72], [-1.526, 2.499, -13.595], [-3.042, 6.939, -13.597], [-3.53, 4.317, -13.576], [-1.024, 5.126, -13.572], [-5.669, 7.459, -13.575], [1.601, 4.618, -13.574], [-8.176, 6.641, -13.572], [-6.136, 4.835, -13.573], [-1.194, 8.946, -13.511], [1.27, 9.782, -13.509], [3.93, 9.292, -13.488], [0.78, 7.112, -13.489], [-3.857, 9.428, -13.482], [-0.708, 11.609, -13.487], [-5.836, 11.263, -13.494], [-3.366, 12.091, -13.497], [-1.238, 6.953, -11.493], [-3.329, 2.495, -11.49], [-7.964, 4.796, -11.489], [-5.863, 9.289, -11.463], [2.347, 8.218, -11.443], [-2.276, 10.504, -11.445], [0.031, 3.476, -11.186], [-4.592, 5.996, -11.133], [-4.61, 13.946, -8.694], [-0.104, 9.287, -8.378], [-0.053, 2.709, -8.349], [-4.583, 6.97, -8.459], [-4.646, 11.322, -8.211], [-4.762, 2.654, -8.139], [0.072, 6.657, -8.094], [2.395, 6.946, -6.509], [-2.449, 2.362, -6.544], [-2.384, 6.909, -6.642], [-2.418, 11.599, -6.496], [-6.796, 6.977, -6.68], [2.32, 9.278, -4.92], [-2.32, 4.639, -4.92], [-2.32, 9.278, -4.92], [-6.959, 4.639, -4.92], [-6.959, 9.278, -4.92], [-4.639, 9.278, -3.28], [0.0, 0.0, -3.28], [0.0, 4.639, -3.28], [0.0, 9.278, -3.28], [-4.639, 4.639, -3.28], [-4.639, 11.598, -1.64], [0.0, 2.32, -1.64], [0.0, 6.959, -1.64], [0.0, 11.598, -1.64], [-4.639, 6.959, -1.64], [-2.32, 6.959, 0.0], [-2.32, 11.598, 0.0], [-6.959, 6.959, 0.0], [2.32, 6.959, 0.0], [-2.32, 2.32, 0.0], [-2.32, 9.278, 1.64], [-6.959, 4.639, 1.64], [-6.959, 9.278, 1.64], [2.32, 9.278, 1.64], [-2.32, 4.639, 1.64], [0.0, 4.639, 3.28], [0.0, 9.278, 3.28], [-4.639, 4.639, 3.28], [-4.639, 9.278, 3.28], [0.0, 0.0, 3.28], [0.0, 6.959, 4.92], [0.0, 11.598, 4.92], [-4.639, 6.959, 4.92], [-4.639, 11.598, 4.92], [0.0, 2.32, 4.92], [-6.958, 6.958, 6.65], [2.341, 6.784, 6.541], [-2.264, 2.684, 6.548], [-2.311, 6.787, 6.592], [-2.339, 11.801, 6.506], [2.437, 9.358, 7.841], [-2.716, 9.263, 8.092], [-6.715, 4.635, 8.262], [1.913, 4.644, 8.256], [-2.712, 4.7, 8.426], [-0.098, 9.438, 8.793], [-4.554, 13.677, 9.412], [-1.206, 4.689, 10.776], [-6.274, 9.19, 10.812], [-3.27, 8.688, 10.822], [0.819, 2.273, 11.05], [-1.153, 11.528, 11.256], [0.113, 7.93, 11.311], [-5.001, 5.732, 11.874], [-4.737, 12.259, 11.934], [-2.316, 1.442, 11.957], [0.124, 6.031, 13.256], [-2.804, 10.449, 13.301], [-0.571, 3.35, 13.333], [-7.025, 7.403, 13.366], [-0.002, 9.951, 13.333], [-4.586, 8.219, 13.304], [2.127, 8.216, 13.4], [-6.913, 3.824, 13.372], [-1.873, 7.952, 13.362], [-4.282, 3.369, 13.401], [0.118, 0.806, 13.448], [2.819, 5.647, 13.405], [-2.538, 5.296, 13.397], [1.159, 4.432, 14.384], [0.072, 7.966, 14.442], [-1.204, 11.454, 14.522], [-4.618, 10.22, 14.543], [-7.079, 5.628, 14.57], [-2.378, 3.362, 14.576], [-3.47, 6.835, 14.605], [3.471, 9.103, 14.851], [-0.754, 4.467, 15.822], [1.157, 2.58, 15.824], [1.118, 6.393, 15.785], [-1.112, 9.53, 15.798], [-6.21, 9.145, 15.819], [-5.427, 6.746, 15.8], [-5.868, 4.104, 15.824], [-3.108, 11.39, 15.819], [-3.902, 2.235, 15.831], [-1.535, 6.883, 15.822], [-1.262, 1.818, 15.826], [3.536, 7.151, 15.863], [-3.532, 8.708, 15.832], [1.512, 9.08, 15.858], [-3.452, 4.933, 15.871], [-8.524, 4.516, 15.917], [-0.004, 7.957, 17.129], [-4.643, 10.258, 17.136], [-2.334, 3.364, 17.121], [-6.969, 5.671, 17.127], [3.448, 9.133, 17.072], [-1.183, 11.454, 17.117], [1.151, 4.493, 17.117], [-3.489, 6.822, 17.116], [-4.682, 12.214, 18.41], [-0.053, 9.893, 18.408], [-7.016, 7.571, 18.408], [-2.366, 5.254, 18.421], [-5.052, 5.689, 18.406], [-0.415, 3.38, 18.408], [-2.728, 10.332, 18.409], [1.91, 8.006, 18.404], [0.38, 0.981, 18.416], [-4.256, 3.294, 18.416], [2.711, 5.607, 18.403], [-1.927, 7.93, 18.408], [-4.61, 8.358, 18.404], [0.038, 6.046, 18.407], [-6.929, 3.736, 18.418], [-2.298, 1.412, 18.398], [3.468, 9.136, 19.69], [-1.168, 11.454, 19.699], [1.149, 4.482, 19.696], [-3.493, 6.803, 19.7], [-6.97, 5.651, 19.7], [-2.333, 3.326, 19.696], [-4.648, 10.287, 19.688], [-0.011, 7.971, 19.69], [-5.856, 4.093, 20.999], [-1.22, 1.774, 20.992], [-3.531, 8.722, 20.972], [1.108, 6.403, 20.972], [-1.57, 6.847, 20.977], [-6.208, 9.171, 20.977], [-3.893, 2.214, 20.989], [-8.532, 4.536, 20.99], [-5.408, 6.765, 20.994], [-0.771, 4.441, 20.992], [-3.091, 11.407, 20.975], [1.548, 9.088, 20.97], [-1.132, 9.534, 20.975], [3.507, 7.215, 20.971], [-3.445, 4.886, 20.995], [1.196, 2.569, 20.995], [-6.972, 5.653, 22.294], [-2.33, 3.329, 22.293], [-4.652, 10.29, 22.255], [-0.01, 7.967, 22.254], [-3.492, 6.8, 22.262], [1.148, 4.48, 22.261], [-1.17, 11.455, 22.261], [3.468, 9.14, 22.259]]}}], "notes_on_the_results": {"notes": ["in cell 1 the two interfaces together are rich in the semiconductor's anions, as the search could choose among a face's endings and add atoms; a real contact with fewer to draw on could have another barrier", "the search could add or remove atoms at the chemical potentials given, as if from a reservoir, and the interface energy includes what that gained; had the two crystals been their only source, with pure elements left over, the same cells would give 2.22 J/m², or less if those elements reacted in turn", "the calculated gap is 0.2 to 0.4 eV narrower than the measured one"]}, "run_times": ["structure search with the learned potential PET-MAD (209 atoms): 923 s on 16 vCPUs (AMD EPYC).", "r²SCAN relaxation in our DFT code (209 atoms): 788 s on 60 vCPUs (AMD EPYC).", "r²SCAN single point in our DFT code (209 atoms): 1,321 s on 60 vCPUs (AMD EPYC)."]}